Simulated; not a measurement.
{"formula": "Sr3CaCu2", "space_group": "C2/m", "property": "magnetic ground state among collinear orders", "method": {"name": "r²SCAN", "program": "dft", "known_error": "On metals with no moment on V to Ni or in an f shell in our tests, it told rightly whether a magnet has a net moment or is an antiferromagnet in 4 of 7, gave moments to 7 of 18 that have no magnetic order, and made weak magnets' moments several times too large. Its competing phases and elements may have used any of our builds. Put on one zero, their energies agreed within 0.13 meV per atom in nine of ten, but about one magnetic run in fifty ended in another state."}, "notes": ["The polarisation is averaged over about 0.1 eV."], "caution": "Some of these results are doubtful; see the notes after them.", "structure": {"cell": {"a": 18.702, "b": 4.274, "c": 13.353, "beta": 124.64}, "sites": [["Sr", "4i", 0.086, 0, 0.4376], ["Sr", "4i", 0.0856, 0, 0.947], ["Sr", "4i", 0.3368, 0, 0.2458], ["Ca", "4i", 0.3359, 0, 0.7348], ["Cu", "4i", 0.2614, 0, 0.4647], ["Cu", "4i", 0.2621, 0, 0.9675]], "relaxed_in": "r²SCAN", "starting_structure": "a calculated one from the Alexandria database"}, "values": {"magnetic_order": "ferromagnetic", "kind_of_order_is_decided_in_this_method": false, "net_moment_μB_per_formula_unit": 0.29, "magnetisation_T": 0.015, "spin_polarisation_at_fermi_level_percent": 2, "list_of_orders": [{"order": "parallel spins", "energy_meV_per_magnetic_atom": 0}, {"order": "no moments", "energy_meV_per_magnetic_atom": 6.9}]}, "ground_state": {"method": "r²SCAN", "program": "dft", "energy_above_hull_meV_per_atom": 17}, "notes_on_the_results": {"notes": ["By their coarse meshes of k-points, the list's energies can be several meV off.", "The magnetic order is undecided, since no order with opposed spins was tried. The values are for parallel spins. The moment lies between the atoms. DFT often gives a metal weak moments that the real one lacks, so this one's may not be real.", "This is the lowest state found from two collinear starts. The list's distances and energies, per magnetic atom, are from rougher runs with fewer k-points, on the structure relaxed from parallel spins. With the two compared states relaxed and with the full k-points, the best other state lies 10.4 meV per magnetic atom higher. Most of the moment lies outside the spheres of the atoms that count as magnetic, so these energies aren't couplings between those atoms' spins. The atoms that count as magnetic here are 1/3 of the Sr and all of the Ca."]}}